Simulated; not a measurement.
{"material": "amorphous SiO₂/largely crystalline HfO₂ with an oxide layer of 50% Ge and 50% Lu, at 10.9×10¹⁴ cations/cm²", "family": "thinner and thicker dipole layers between amorphous silica and largely crystalline hafnia", "design": {"dopant": "Ge", "codopant": "Lu", "share": 50, "cations": 12}, "added_cations_1e14_per_cm2": {"Ge": 5.44, "Lu": 5.44}, "method": "Learned potentials made this structure. NEP89 quenched the two films, and PET-MAD relaxed them, and then, with every mass set to 25 u, melted the middle of the stack at 5000 K, held it at 3200 K for 4.5 ps, cooled it to 1400 K in 9 ps and then to 100 K, and relaxed it. r²SCAN at 500 eV (PAW, Γ point, dipole correction) then relaxed it for up to 12 steps, towards 0.12 eV/Å. Atoms tagged 0 stayed where the potentials put them, and those tagged 2 moved as one body. The undoped stacks' and crystalline oxides' values were calculated beforehand in the DFT code, with the same PAW files. A threshold shift is the vacuum step of a blank, which is the same stack with a layer of HfO₂, less this stack's. The blank's layer has as many cations as this one. What HSE06 adds to the blank is taken from a blank with eight. No cell was tested for whether bonds still join the silica to the hafnia.", "check_against_measurements": "At this dose the method failed its check. With La, Al and Y, mean shifts from the blank were 0.37 V off, where predicting no shift gives 0.29, though the three came out in the measured order. From the stack with no layer, which wasn't the check's zero, they were 0.20 V off. The measured values were interpolated or scaled from other doses, and the other elements and quantities are unchecked at this one. No measured shift was compared for Ge. No measured shift was compared for Lu.", "limits": "There is no silicon channel, gate metal or fixed charge, and the layer was put at the interface by hand. The potentials have no explicit long-range electrostatics. PET-MAD's energies favour large dipoles more than r²SCAN's do, so it probably exaggerates differences between layers. The slab's free faces can set its gap. The melt's height is fixed by an assumed volume for each oxide, which the added thickness mostly repeats.", "note": "This is one small glass. Its step scatters from glass to glass by 0.6 to 1.2 V, depending on the layer, so only the mean of many is a prediction. A state's shares are as the DFT code divides it among the atoms, and another division would give other shares.", "zero_of_the_shifts": "The blank only adds HfO₂ to HfO₂, which should shift nothing, yet its vacuum step lies 0.41 ± 0.05 V from that of the stack with no layer, for an unknown cause. So the zero of these shifts is unsure by about that much, and those from the blank were mostly more negative than the measured ones. This layer's mean shift is negative from the blank and positive from the stack with no layer, so the calculation doesn't show which way it moves a threshold.", "threshold_shift_of_all_cells_V": {"mean": -0.181, "standard_error": 0.082, "cells": 127, "mean_from_the_stack_with_no_layer": 0.219}, "r2SCAN": {"vacuum_step_hafnia_less_silica_eV": -1.257, "slab_gap_eV": 3.85, "highest_filled_state_shares": {"O": 0.95, "Si": 0.0, "Hf": 0.05, "Ge": 0.0, "Lu": 0.0}, "lowest_empty_state_shares": {"O": 0.62, "Si": 0.02, "Hf": 0.09, "Ge": 0.21, "Lu": 0.06}, "threshold_shift_V": -0.726, "largest_force_left_eV_per_angstrom": 0.09, "dopants": {"Ge": {"effective_coordination_number": 4.19, "oxygen_bond_angstrom": 1.778, "share_of_its_oxygens_on_Si": 0.35, "share_of_its_oxygens_on_Hf": 0.35}, "Lu": {"effective_coordination_number": 4.83, "oxygen_bond_angstrom": 2.193, "share_of_its_oxygens_on_Si": 0.38, "share_of_its_oxygens_on_Hf": 0.5}}, "Si_O_Si_bridges": 40, "oxygens_on_one_Si": 16, "O_O_bonds": 0}, "structure_from_the_learned_potentials": {"cell_angstrom": [10.5, 10.5, 30.0], "elements": "O Si O O O O O O O O O O O Si Si Si O O Si Si O O O O Si Si O Si Si O Si O Si O O O O Si O Si Si O O O Si O O O O O Si O O O O O O O Si O Si O Si O O Si Si Si Si O O O Hf O O Hf Hf O O O O O O O O O O O O Hf O O O Hf O Hf O O O O O O Hf O Hf O O Hf Hf Hf O O Hf O O O Hf Hf O O O O Hf O Hf Hf O Hf O Hf O Hf O O Hf Hf O O O Hf O O O Hf O Ge Lu O O O Ge O O O Ge O Ge O Lu Lu O O O Ge O O O O Lu Lu O O Ge O O Lu O", "tags": "011001110001000011001101111100011001001110000010100101100001111000110011111211222221112122211112112122211122112122221122112121221122211222111212111111111111111111111111111111111", "positions_angstrom": [[9.02, 7.674, 5.91], [9.734, 6.337, 10.757], [3.256, 6.779, 10.602], [6.569, 7.898, 8.52], [5.704, 0.952, 7.561], [1.151, 2.411, 10.932], [4.935, 8.82, 10.768], [2.793, 1.905, 9.111], [7.184, 9.766, 5.972], [5.627, 4.313, 5.344], [6.888, 3.154, 7.228], [8.089, 2.03, 10.833], [9.786, 10.264, 5.869], [10.114, 6.482, 6.248], [3.222, 9.884, 6.19], [6.782, 3.162, 5.6], [9.29, 6.182, 12.287], [2.295, 0.682, 12.705], [4.653, 4.762, 6.609], [9.652, 3.538, 5.884], [5.746, 6.238, 10.278], [0.766, 6.77, 10.448], [3.261, 10.345, 7.742], [5.893, 2.824, 9.579], [4.187, 7.493, 13.964], [2.066, 6.246, 9.644], [1.716, 10.333, 10.256], [0.034, 5.46, 16.105], [9.175, 4.836, 8.506], [6.327, 1.685, 5.11], [5.993, 0.391, 6.037], [7.35, 9.714, 10.253], [1.213, 0.87, 11.45], [0.166, 2.249, 5.743], [3.303, 5.57, 6.185], [7.163, 7.906, 17.281], [5.41, 5.811, 7.575], [2.508, 6.942, 6.602], [2.288, 0.335, 15.509], [6.521, 2.366, 10.987], [7.909, 8.579, 9.227], [2.224, 7.022, 8.194], [3.272, 8.268, 6.109], [9.987, 6.098, 7.84], [8.67, 9.215, 6.4], [1.891, 0.118, 5.568], [8.496, 5.606, 18.691], [4.352, 3.371, 7.446], [5.623, 0.953, 11.307], [10.084, 5.055, 5.437], [0.534, 0.724, 6.272], [9.675, 4.825, 10.045], [1.067, 7.062, 5.89], [10.216, 0.575, 11.978], [8.781, 7.509, 10.078], [8.748, 9.251, 8.022], [8.274, 3.358, 5.028], [9.363, 3.619, 7.467], [5.638, 2.512, 8.034], [3.543, 3.301, 11.284], [6.082, 9.859, 11.243], [5.002, 7.025, 12.642], [6.749, 0.115, 13.968], [4.597, 10.316, 5.47], [0.81, 0.624, 7.901], [6.348, 6.304, 8.775], [2.433, 3.125, 10.156], [4.718, 7.219, 11.056], [2.168, 0.381, 8.791], [7.698, 5.417, 8.77], [6.455, 9.528, 12.784], [2.103, 4.6, 9.485], [8.872, 3.605, 17.543], [9.95, 0.576, 19.584], [7.306, 8.552, 21.281], [2.041, 0.622, 24.539], [1.931, 9.584, 20.684], [8.874, 3.162, 19.482], [3.79, 7.021, 24.971], [3.79, 9.828, 24.912], [7.289, 9.83, 24.919], [7.292, 1.772, 24.97], [3.791, 4.579, 24.917], [7.189, 3.385, 21.326], [5.899, 3.591, 19.128], [2.328, 1.428, 17.96], [9.031, 4.626, 22.963], [10.411, 2.384, 17.219], [9.04, 7.347, 23.155], [9.04, 0.625, 24.542], [5.539, 9.874, 22.958], [4.173, 2.969, 17.494], [2.332, 3.919, 19.313], [5.78, 9.863, 20.812], [5.443, 10.473, 17.069], [2.041, 5.873, 24.544], [7.438, 9.756, 15.166], [7.648, 1.892, 17.577], [9.03, 9.874, 22.957], [10.49, 7.059, 16.254], [7.288, 4.581, 24.925], [5.54, 4.625, 22.962], [5.542, 0.624, 24.543], [2.383, 0.937, 20.592], [5.57, 4.704, 20.875], [3.768, 8.786, 21.178], [3.79, 1.769, 24.969], [0.291, 3.21, 23.443], [7.334, 10.295, 17.194], [1.848, 5.028, 20.901], [2.038, 4.621, 22.961], [7.3, 10.143, 19.194], [3.792, 8.459, 23.44], [2.041, 2.095, 23.152], [5.541, 7.346, 23.158], [2.038, 9.87, 22.956], [7.401, 7.247, 19.315], [7.162, 1.962, 19.728], [0.288, 9.829, 24.909], [0.292, 7.021, 24.969], [3.916, 3.366, 21.275], [1.339, 9.269, 18.75], [0.291, 8.458, 23.439], [3.636, 3.397, 14.636], [7.291, 3.215, 23.446], [8.937, 9.83, 20.769], [7.292, 7.023, 24.972], [3.791, 3.21, 23.443], [0.316, 3.69, 21.366], [3.506, 2.18, 19.624], [0.292, 1.77, 24.968], [9.039, 5.875, 24.546], [5.543, 2.097, 23.157], [7.851, 6.809, 14.75], [9.045, 4.707, 20.773], [5.542, 5.874, 24.547], [9.041, 2.098, 23.155], [0.29, 4.579, 24.914], [5.425, 8.204, 19.517], [0.437, 0.421, 17.9], [4.997, 5.831, 18.998], [2.041, 7.344, 23.154], [5.192, 1.084, 19.89], [7.29, 8.464, 23.443], [5.123, 7.436, 15.285], [3.03, 4.955, 15.1], [4.1, 1.184, 16.192], [3.929, 5.999, 21.282], [9.455, 3.297, 13.046], [2.325, 6.958, 19.578], [4.023, 7.194, 19.975], [5.397, 0.961, 14.359], [6.244, 3.299, 12.281], [9.544, 9.92, 16.817], [2.038, 9.946, 14.047], [3.026, 6.35, 14.115], [9.026, 1.82, 12.322], [0.274, 4.971, 17.662], [1.823, 3.444, 17.334], [0.297, 7.189, 18.652], [7.216, 5.928, 20.881], [3.463, 8.916, 13.782], [0.121, 6.009, 20.477], [6.623, 6.847, 15.977], [3.459, 5.26, 16.792], [7.927, 1.102, 13.488], [9.177, 4.67, 15.656], [0.218, 8.876, 21.361], [8.288, 4.907, 13.508], [4.352, 2.36, 12.891], [9.099, 8.234, 19.386], [1.276, 4.693, 15.337], [4.986, 4.571, 17.688], [7.408, 0.708, 21.307], [6.307, 5.142, 16.598], [9.392, 8.573, 15.117], [0.528, 9.144, 14.0]]}, "structure_after_r2SCAN": {"cell_angstrom": [10.5, 10.5, 30.0], "elements": "O Si O O O O O O O O O O O Si Si Si O O Si Si O O O O Si Si O Si Si O Si O Si O O O O Si O Si Si O O O Si O O O O O Si O O O O O O O Si O Si O Si O O Si Si Si Si O O O Hf O O Hf Hf O O O O O O O O O O O O Hf O O O Hf O Hf O O O O O O Hf O Hf O O Hf Hf Hf O O Hf O O O Hf Hf O O O O Hf O Hf Hf O Hf O Hf O Hf O O Hf Hf O O O Hf O O O Hf O Ge Lu O O O Ge O O O Ge O Ge O Lu Lu O O O Ge O O O O Lu Lu O O Ge O O Lu O", "tags": "011001110001000011001101111100011001001110000010100101100001111000110011111211222221112122211112112122211122112122221122112121221122211222111212111111111111111111111111111111111", "positions_angstrom": [[9.02, 7.674, 5.91], [9.709, 6.302, 10.77], [3.223, 6.718, 10.596], [6.569, 7.898, 8.52], [5.704, 0.952, 7.561], [1.173, 2.314, 10.993], [4.889, 8.746, 10.723], [2.779, 1.899, 9.118], [7.184, 9.766, 5.972], [5.627, 4.313, 5.344], [6.888, 3.154, 7.228], [8.069, 1.885, 10.81], [9.786, 10.264, 5.869], [10.114, 6.482, 6.248], [3.222, 9.884, 6.19], [6.782, 3.162, 5.6], [9.242, 6.074, 12.288], [2.246, 0.468, 12.717], [4.653, 4.762, 6.609], [9.652, 3.538, 5.884], [5.733, 6.195, 10.263], [0.736, 6.744, 10.445], [3.261, 10.345, 7.742], [5.896, 2.802, 9.584], [4.083, 7.208, 13.937], [2.032, 6.211, 9.635], [1.738, 10.274, 10.23], [-0.062, 5.057, 15.997], [9.175, 4.836, 8.506], [6.327, 1.685, 5.11], [5.993, 0.391, 6.037], [7.33, 9.703, 10.209], [1.205, 0.754, 11.449], [0.166, 2.249, 5.743], [3.303, 5.57, 6.185], [7.105, 7.465, 17.17], [5.41, 5.811, 7.575], [2.508, 6.942, 6.602], [2.122, -0.025, 15.491], [6.518, 2.272, 10.966], [7.917, 8.56, 9.219], [2.224, 7.022, 8.194], [3.272, 8.268, 6.109], [9.987, 6.098, 7.84], [8.67, 9.215, 6.4], [1.891, 0.118, 5.568], [8.342, 5.058, 18.514], [4.352, 3.371, 7.446], [5.586, 0.873, 11.26], [10.084, 5.055, 5.437], [0.534, 0.724, 6.272], [9.663, 4.795, 10.041], [1.067, 7.062, 5.89], [10.198, 0.414, 11.918], [8.765, 7.494, 10.103], [8.748, 9.251, 8.022], [8.274, 3.358, 5.028], [9.363, 3.619, 7.467], [5.638, 2.512, 8.034], [3.552, 3.233, 11.304], [6.047, 9.778, 11.172], [4.954, 6.889, 12.613], [6.736, -0.104, 13.909], [4.597, 10.316, 5.47], [0.81, 0.624, 7.901], [6.348, 6.304, 8.775], [2.416, 3.085, 10.197], [4.682, 7.149, 11.04], [2.168, 0.381, 8.791], [7.698, 5.417, 8.77], [6.444, 9.379, 12.68], [2.065, 4.558, 9.52], [8.791, 3.162, 17.432], [9.893, 0.09, 19.432], [7.292, 8.048, 21.147], [2.034, 0.09, 24.406], [1.934, 9.037, 20.53], [8.871, 2.673, 19.361], [3.783, 6.488, 24.838], [3.782, 9.296, 24.779], [7.281, 9.297, 24.786], [7.284, 1.239, 24.837], [3.783, 4.046, 24.784], [7.17, 2.868, 21.197], [5.908, 3.136, 18.975], [2.284, 1.001, 17.864], [9.023, 4.093, 22.83], [10.371, 1.964, 17.113], [9.032, 6.814, 23.022], [9.032, 0.092, 24.409], [5.532, 9.341, 22.825], [4.119, 2.534, 17.385], [2.313, 3.463, 19.228], [5.769, 9.376, 20.688], [5.372, 10.043, 16.974], [2.033, 5.34, 24.411], [7.395, 9.449, 15.046], [7.595, 1.432, 17.464], [9.022, 9.341, 22.824], [10.413, 6.662, 16.113], [7.281, 4.048, 24.792], [5.532, 4.092, 22.829], [5.534, 0.091, 24.41], [2.392, 0.391, 20.456], [5.553, 4.2, 20.749], [3.78, 8.281, 21.07], [3.783, 1.236, 24.836], [0.284, 2.677, 23.31], [7.27, 9.863, 17.099], [1.805, 4.56, 20.79], [2.031, 4.088, 22.828], [7.272, 9.658, 19.079], [3.785, 7.926, 23.308], [2.034, 1.562, 23.019], [5.533, 6.813, 23.025], [2.03, 9.337, 22.823], [7.36, 6.732, 19.182], [7.156, 1.469, 19.614], [0.281, 9.296, 24.776], [0.284, 6.488, 24.836], [3.924, 2.843, 21.153], [1.311, 8.83, 18.587], [0.284, 7.925, 23.306], [3.564, 3.066, 14.601], [7.283, 2.682, 23.313], [8.925, 9.312, 20.628], [7.284, 6.49, 24.839], [3.784, 2.677, 23.31], [0.303, 3.204, 21.24], [3.478, 1.68, 19.515], [0.285, 1.237, 24.835], [9.032, 5.343, 24.414], [5.535, 1.564, 23.024], [7.708, 6.451, 14.63], [9.022, 4.202, 20.65], [5.534, 5.342, 24.414], [9.033, 1.565, 23.022], [0.282, 4.047, 24.782], [5.417, 7.714, 19.391], [0.39, -0.005, 17.748], [4.957, 5.354, 18.895], [2.033, 6.811, 23.021], [5.186, 0.614, 19.792], [7.283, 7.931, 23.31], [5.003, 7.116, 15.266], [2.939, 4.625, 15.04], [4.018, 0.76, 16.115], [3.91, 5.498, 21.17], [9.469, 3.11, 12.978], [2.294, 6.574, 19.525], [4.02, 6.708, 19.874], [5.368, 0.711, 14.305], [6.284, 3.184, 12.295], [9.488, 9.482, 16.692], [1.911, 9.66, 13.983], [2.986, 6.0, 14.021], [8.999, 1.629, 12.3], [0.216, 4.588, 17.551], [1.772, 3.038, 17.247], [0.307, 6.778, 18.509], [7.202, 5.42, 20.768], [3.338, 8.623, 13.784], [0.074, 5.5, 20.287], [6.502, 6.441, 15.878], [3.371, 4.855, 16.74], [7.902, 0.929, 13.483], [9.074, 4.281, 15.568], [0.212, 8.355, 21.208], [8.17, 4.653, 13.361], [4.333, 2.164, 12.858], [9.059, 7.712, 19.24], [1.194, 4.318, 15.225], [4.937, 4.121, 17.572], [7.409, 0.196, 21.187], [6.172, 4.726, 16.403], [9.306, 8.178, 14.977], [0.418, 8.842, 13.854]]}, "run_times": ["melt and quench of 2 cells with the learned potential PET-MAD, 64 runs (177 atoms): 4,263 to 6,006 s each on 4 vCPUs (AMD EPYC).", "r²SCAN relaxation, 127 runs (177 atoms): 154 to 1,325 s each on 16 vCPUs (AMD EPYC, Intel Xeon).", "HSE06 single point, 4 runs (177 atoms): 616 to 988 s each on 16 vCPUs (AMD EPYC, Intel Xeon).", "r²SCAN relaxation (177 atoms): 655 s on 16 vCPUs (Intel Xeon)."]}